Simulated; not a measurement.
{"formula": "Ca2Ni4Ge3Sb", "space_group": "P-4m2", "property": "orbital make-up of the electronic states", "method": {"name": "r²SCAN, with Löwdin's projections of the states", "program": "our DFT code", "known_error": "In our tests on 61 crystals, our DFT code and VASP agreed within 0.05 eV on a centre and 1 point on a share nine times in ten, but another choice of orbitals often changes a share by 10 to 60% of itself, and typically moves a centre by 0.1 eV, or by 0.3 for an early metal's d and 0.7 for a metal's p."}, "notes": ["Our DFT code projects the states on free atoms' orbitals, made orthogonal by Löwdin's method, and our own script averages over energy, so counts and shares are approximate.", "A shell's centre is the mean energy of the middle 80% of its filled states, over all its element's atoms, and its marks are the means around their 10% and 90% points. Its count includes its share of the bonds, so a formally empty shell has one too.", "Energies are from the Fermi level, and states are counted down to −12 eV, or −17 for Ge 4s, Ge 4p, Sb 5s and Sb 5p. A shell may have gaps between its marks, so its centre is a mean and needn't be a level. Weight in a distant band can pull a mark far out, and the centre too.", "Densities of states are of both spins, and are converged to about 5%, except beside narrow peaks and in dips. Those at the Fermi level are averaged over about 0.1 eV, so beside a steep edge they take in its tail.", "The rest of the states lies in shells that aren't named, such as most elements' outer s, or in no orbital, as between the atoms. Most metals' empty p shells aren't projected on, so their neighbours' counts and shares take in part of that weight.", "The empty d shell of Ca is projected on for the shares, and not for the counts.", "The d shell of Ca is wide enough to take in part of the neighbours' states, so its weight at the Fermi level can be too high.", "These states are calculated without spin–orbit coupling, which would split Sb 5p."], "values": {"filled_shells": {"Ni 3d": {"electrons_per_atom": 8.9, "centre_eV": -2.04, "lower_mark_eV": -3.4, "upper_mark_eV": -0.9}, "Ge 4s": {"electrons_per_atom": 1.6, "centre_eV": -8.95, "lower_mark_eV": -10.7, "upper_mark_eV": -4.2}, "Ge 4p": {"electrons_per_atom": 3.3, "centre_eV": -3.31, "lower_mark_eV": -5.8, "upper_mark_eV": -0.7}, "Sb 5s": {"electrons_per_atom": 1.6, "centre_eV": -10.29, "lower_mark_eV": -12.5, "upper_mark_eV": -4.4}, "Sb 5p": {"electrons_per_atom": 3.7, "centre_eV": -4.18, "lower_mark_eV": -7.9, "upper_mark_eV": -1.0}}, "states_at_the_fermi_level_per_eV_per_atom": 0.5, "mean_states_per_eV_per_atom_in_ranges_from_the_fermi_level": {"−1.5 to 0 eV": 0.75, "−0.3 to 0 eV": 0.52, "0 to 0.3 eV": 0.47, "0 to 1.5 eV": 0.4}, "shares_at_the_fermi_level_percent": {"Ni 3d": 45, "Ge 4p": 26, "Ca 3d": 12, "Sb 5p": 5, "Ge 4s": 3, "Sb 5s": 1, "the rest": 7}, "states_at_the_fermi_level_per_eV_per_atom_of_its_element": {"Ca 3d": 0.31, "Ni 3d": 0.56, "Ge 4s": 0.052, "Ge 4p": 0.43, "Sb 5s": 0.058, "Sb 5p": 0.25}}, "structure": {"cell": {"a": 4.18, "c": 9.737}, "sites": [["Ca", "2g", 0, 0.5, 0.2389], ["Ni", "1a", 0, 0, 0], ["Ni", "1b", 0.5, 0.5, 0], ["Ni", "2g", 0, 0.5, 0.6379], ["Ge", "1c", 0.5, 0.5, 0.5], ["Ge", "2g", 0, 0.5, 0.8818], ["Sb", "1d", 0, 0, 0.5]], "relaxed_in": "r²SCAN", "starting_structure": "a calculated one from the Alexandria database"}, "ground_state": {"method": "r²SCAN", "program": "our DFT code", "energy_above_hull_meV_per_atom": 82, "magnetic_order": "none"}, "notes_on_the_results": {"notes": ["Within 1.5 eV of the Fermi level the density of states, per eV and atom and averaged over about 0.1 eV, is highest (1.67) at the lower end of that range. Within 1.5 eV of the Fermi level it is lowest (0.25) at the upper end of that range."]}, "run_times": {"this_property": ["Our DFT code, r²SCAN single point with density of states, 2 runs (10 atoms, 324 k-points, 1,792-point k-mesh for the density of states): 27 to 35 s each on 16 vCPUs (AMD EPYC).", "Of these, the runs added for the analysis of the shells (methods run: r²SCAN) used 9.3 vCPU-minutes.", "Of these, the runs added for the analysis of the Fermi level (methods run: r²SCAN) used 7.2 vCPU-minutes.", "A calculation may also rest on runs that weren't added for it."]}}